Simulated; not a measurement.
{"formula": "Hf2NiN", "space_group": "Cmcm", "property": "relaxed structure and formation energy", "method": {"name": "r²SCAN", "program": "dft", "known_error": "On compounds other than oxides and halides in our tests, it missed measured formation enthalpies by 0.06 eV per atom and volumes by 1.6% on average. Its competing phases and elements may have used any of our builds. Put on one zero, their energies agreed within 0.13 meV per atom in nine of ten, but about one magnetic run in fifty ended in another state."}, "notes": ["A learned potential took the relaxation's first steps, and DFT finished it. No distortion of lower symmetry was looked for, except any that an order of spins or orbitals brings, so the crystal may be unstable against one.", "The values with spin–orbit coupling rest on a further run, with no atom moved. All the others leave it out.", "The hull is built from a list of measured and predicted phases of these elements, in the same method. Most of those were relaxed by a learned potential and then loosely by DFT, which in a few left the potential's cell as it was.", "In our tests the cohesive energies of 22 transition metals missed by 0.4 eV per atom on average, and a compound carries its elements' errors in proportion.", "The states at the Fermi level are averaged over about 0.1 eV.", "A label such as Hf1 counts that element's sites, in the structure's order.", "The formation energy is relative to hcp Hf, ferromagnetic fcc Ni and N₂ molecules.", "Our list of phases has no other structure of this formula, so none was compared."], "structure": {"cell": {"a": 3.314, "b": 19.733, "c": 3.39}, "sites": [["Hf", "4c", 0, 0.0831, 0.25], ["Hf", "4c", 0, 0.3052, 0.25], ["Ni", "4c", 0, 0.4573, 0.25], ["N", "4c", 0, 0.1949, 0.25]], "relaxed_in": "r²SCAN", "before_relaxation": {"source": "a calculated one from the Alexandria database", "space_group": "Cmcm", "cell": {"a": 3.289, "b": 19.974, "c": 3.42}, "sites": [["Hf", "4c", 0, 0.085, 0.25], ["Hf", "4c", 0, 0.3042, 0.25], ["Ni", "4c", 0, 0.4577, 0.25], ["N", "4c", 0, 0.1946, 0.25]]}}, "values": {"formation_energy_eV_per_atom": -1.141, "energy_above_hull_meV_per_atom": 74, "cohesive_energy_eV_per_atom": 6.68, "band_gap_eV": 0.0, "states_at_fermi_level_per_eV_per_atom": 0.44, "unenhanced_sommerfeld_coefficient_mJ_per_K2_per_mol_of_atoms": 1.04, "density_g_per_cm3": 12.88, "volume_Å3_per_atom": 13.85, "magnetic_order": "none", "formation_energy_with_spin_orbit_eV_per_atom": -1.143, "band_gap_with_spin_orbit_eV": 0.0, "states_at_fermi_level_with_spin_orbit_per_eV_per_atom": 0.44, "dimensions_of_bonding": 3, "is_polar": false, "nearest_neighbours_Å": {"Hf–N": 2.18, "Ni–Ni": 2.39}, "neighbours": {"Hf1": "1 N at 2.20 Å, 6 Ni (4 at 2.50 and 2 at 2.98 Å) and 8 Hf (4 at 3.24, 2 at 3.31 and 2 at 3.39 Å)", "Hf2": "5 N (1 at 2.18 and 4 at 2.37 Å), 1 Ni at 3.00 Å and 12 Hf at 3.22 to 3.39 Å", "Ni": "2 Ni at 2.39 Å and 7 Hf (4 at 2.50, 2 at 2.98 and 1 at 3.00 Å)", "N": "6 Hf (1 at 2.18, 1 at 2.20 and 4 at 2.37 Å) [NHf₆ octahedron]"}, "lowest_mixture_of_other_formulas": [{"formula": "Hf4NiN2", "space_group": "Cmcm", "share_of_atoms": 0.7, "formation_energy_eV_per_atom": -1.32, "structure_is_from": "Alexandria"}, {"formula": "HfNi3", "space_group": "R-3m", "share_of_atoms": 0.2, "formation_energy_eV_per_atom": -0.498, "structure_is_from": "the Materials Project"}, {"formula": "HfN", "space_group": "P6_3/mmc", "share_of_atoms": 0.1, "formation_energy_eV_per_atom": -1.918, "structure_is_from": "OQMD"}], "energy_above_that_mixture_meV_per_atom": 74}, "notes_on_the_results": {"notes": ["Through its 1 N, Hf1 shares corners with 5 Hf (Hf–N–Hf 90 to 180°). Through its 5 N, Hf2 shares edges with 8 Hf, and corners with 9 Hf (Hf–N–Hf 90 to 180°). That count leaves out Ni.", "The HfN in the mixture lies 39 meV per atom below a measured form, which is in space group Fm-3m (COD 1539063).", "No lower state came from starting with parallel or opposed spins."]}, "run_times": {"relaxation_and_ground_state": ["The learned potential PET-OMat, first guess at the structure, which DFT may not use (8 atoms): 9 s on 4 vCPUs (AMD EPYC).", "r²SCAN single point, 8 runs (8 atoms): from 20 s (100 k-points, spin-polarised) to 53 s (432 k-points, spin-polarised, light settings) on 4 vCPUs (Intel Xeon), summing to 4.3 min.", "r²SCAN single point, 4 runs (16 atoms, spin-polarised, light settings): from 26 s to 38 s (both of those: 216 k-points) on 16 vCPUs (Intel Xeon), summing to 2.2 min.", "r²SCAN relaxation, 2 runs (8 atoms): 18 s (432 k-points, 6 steps) and 23 s (810 k-points, 5 steps) on 16 vCPUs (Intel Xeon).", "r²SCAN single point with band energies (8 atoms, 480 k-points, bands at 345 k-points): 18 s on 16 vCPUs (Intel Xeon).", "r²SCAN single point with density of states (8 atoms, 243 k-points, 1,944-point k-mesh for the density of states): 14 s on 16 vCPUs (Intel Xeon).", "r²SCAN+SOC single point with density of states (8 atoms, 243 k-points, 1,944-point k-mesh for the density of states): 47 s on 16 vCPUs (Intel Xeon).", "Together these used 85 vCPU-minutes."]}}